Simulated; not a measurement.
{"formula": "Y3AuGa3", "space_group": "C2/m", "property": "optical response and colour of a metal", "method": {"name": "r²SCAN", "program": "dft", "known_error": "In our tests on 21 metals, its reflectance near 633 nm missed the measured one by 4 percentage points in the median, but by 19 to 28 in copper, TiN and AuAl₂, and in an earlier test by 38 in VN."}, "notes": ["The spectrum is that of independent particles, without local fields or spin–orbit coupling. The free electrons' damping isn't calculated, but taken as 0.1 eV. The transitions between bands are smeared by 0.1 eV, and their lifetimes, which would smooth peaks and dips, are left out.", "A reflectance is a flat surface's at normal incidence, and the colour is that of its mirror reflection in daylight. They and ε are means over polarisations. The film is free-standing and has that mean ε, and the sunlight is AM1.5G. The sphere is far smaller than the wavelength, and a value for a range is a mean over photon energy.", "The lowest plasmon is taken as the first energy at which ε₁ rises through zero with an ε₂ under 2, or under 5 if that zero is sharp. The strongest peak of energy loss can lie far higher. Over 8 eV ε₁ often grazes zero, so the plasmon can be many eV wide, and another zero could have counted. Its energy hasn't been tested against measurement."], "structure": {"cell": {"a": 10.675, "b": 4.394, "c": 14.291, "beta": 110.1}, "sites": [["Y", "4i", 0.0399, 0, 0.3814], ["Y", "4i", 0.1038, 0, 0.9243], ["Y", "4i", 0.2393, 0, 0.2269], ["Au", "4i", 0.2496, 0, 0.6136], ["Ga", "4i", 0.3713, 0, 0.4598], ["Ga", "4i", 0.3909, 0, 0.9251], ["Ga", "4i", 0.4736, 0, 0.7735]], "relaxed_in": "r²SCAN", "starting_structure": "a calculated one from the Alexandria database"}, "values": {"unscreened_plasma_energy_of_free_electrons_eV": 2.43, "least_unscreened_plasma_energy_over_polarisations_eV": 1.83, "polarisation_of_plasmon_and_onset": "in the direction in which the crystal conducts best", "lowest_plasmon_eV": 13.43, "interband_onset_eV": null, "reflectance_percent": {"450 nm": 40, "550 nm": 47, "633 nm": 49, "650 nm": 49}, "permittivity_at_633_nm": {"ε1": -0.5, "ε2": 14}, "interband_ε2": {"0.5 eV": 43, "0.75 eV": 46, "1 eV": 37, "1.25 eV": 29, "1.5 eV": 21, "2 eV": 14, "3 eV": 9.8, "5 eV": 9.8}, "plasmonic_quality_−ε1/ε2_at_633_nm": 0.03, "colour_CIELAB": {"L*": 74, "a*": 0, "b*": 7, "C*": 7}, "sunlight_absorbed_by_an_opaque_piece_percent": 47, "daylight_through_a_10_nm_film_percent": 34, "width_of_hyperbolic_range_eV": 0.0, "absorption_of_a_small_sphere_in_water_um2_per_um3": {"400 to 700 nm": 20, "700 to 1350 nm": 6.3}, "mean_interband_ε2_from_800_to_2500_nm": 35}, "ground_state": {"method": "r²SCAN", "program": "dft", "energy_above_hull_meV_per_atom": 14, "magnetic_order": "none"}, "notes_on_the_results": {"notes": ["The free electrons' plasma energy is 2.43 eV (3.2 along b, 2.1 nearly perpendicular to the bc plane and 1.8 at 7° from c). The plasmon is given for light polarised in the direction in which the crystal conducts best. That polarisation's ε₁ first rises through zero at 1.42 eV, but with an ε₂ of 18 that is too damped to count as a plasmon. The lowest zero that is sharp, or has little loss, is the plasmon at 13.43 eV.", "For light polarised in the direction in which the crystal conducts best, the ε₂ of the transitions between bands is already over 1 at 0.3 eV, the lowest energy that is looked at, so no onset is given. A clear window, in which it stays under 1 just above the plasmon, is looked for only where the plasmon lies under 5 eV.", "At 633 nm, by axis, ε is −3.4 + 17i along a, −0.12 + 13i perpendicular to the ab plane and 2.0 + 14i along b. Depending on the polarisation, the reflectance runs from 45 to 55%, a contrast of 10 points.", "The absorption of a small sphere of it in water has no strong, clear peak between 0.5 and 5 eV, but rises to 49 μm² per μm³ by 5 eV. The sphere's plasmon needs ε₁ near −3.5 and a small ε₂.", "From 1.66 eV to 3.14 eV, ε₁ is negative for one polarisation and positive for another, and that is the widest of several such stretches. But to count as hyperbolic it has to be larger in size than ε₂ in both, and no such range is 0.05 eV wide. Within that stretch it comes nearest at 2.36 eV, where ε is −2.5 + 12i along a and 2.4 + 12i along b."]}, "run_times": {"this_property": ["r²SCAN single point with independent-particle optics (14 atoms, 225 k-points, 211 bands, k·p interpolation between the k-points): 92 s on 16 vCPUs (AMD EPYC)."]}}